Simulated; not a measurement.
{"formula": "C12H17BO4S", "space_group": "P-1", "property": "relaxed structure and formation energy", "method": {"name": "r²SCAN+rVV10", "program": "dft", "known_error": "On molecular and organic crystals with hydrogen in our tests, none with a Hubbard U, it put 14 formation energies 0.1 eV per atom below their measured enthalpies, and made volumes 5% too small, on average. Its competing phases and elements may have used any of our builds. Put on one zero, their energies agreed within 0.13 meV per atom in nine of ten, but about one magnetic run in fifty ended in another state."}, "notes": ["The hull is built from a list of measured and predicted phases of these elements, in the same method. Most of those were relaxed by a learned potential and then loosely by DFT, which in a few left the potential's cell as it was.", "The formation energy leaves out zero-point energy, which matters with so much hydrogen.", "The cohesive energy is relative to free atoms, and not to free molecules.", "An organic compound can lie far above the hull and still keep, since its bonds change only over high barriers.", "The groups are judged by their atoms' distances, and leave out bonds to metals.", "A label such as C1 counts that element's sites, in the structure's order.", "Our list of phases has no other structure of this formula, so none was compared.", "In a crystal of molecules, the gap in r²SCAN+rVV10 was typically 35 to 45% narrower than by G₀W₀ in our tests."], "values": {"formation_energy_eV_per_atom": -0.335, "energy_above_hull_meV_per_atom": 194, "cohesive_energy_eV_per_atom": 4.71, "band_gap_eV": 3.6, "gap_is_direct": false, "least_direct_gap_eV": 3.62, "density_g_per_cm3": 1.41, "volume_Å3_per_atom": 9.03, "magnetic_order": "none", "covalent_groups_of_non_metals_per_formula_unit": {"C12H17BO4S": 1}, "dimensions_of_bonding": 0, "is_polar": false, "nearest_neighbours_Å": {"C–H": 1.08, "C–O": 1.35, "B–O": 1.37, "C–C": 1.37, "C–S": 1.71}, "neighbours": {"C1": "1 H at 1.08 Å, 1 C at 1.37 Å and 1 S at 1.71 Å (C–C–S 111°)", "C2 and C3": "1 O at 1.35 to 1.36 Å and 2 C at 1.37 to 1.42 Å", "C4": "1 C at 1.38 Å, 1 B at 1.53 Å (C–C–B 132°) and 1 S at 1.73 Å", "C5 and C6": "2 H at 1.09 to 1.10 Å (109 to 110° apart), 1 O at 1.44 Å and 1 C at 1.51 Å (O–C–C 111°)", "C7, C8, C9 and C10": "3 H at 1.09 Å and 1 C at 1.51 to 1.52 Å", "C11 and C12": "1 O at 1.46 Å and 3 C at 1.51 to 1.57 Å", "H1, H2, H3, H4, H5, H6, H7, H8, H9, H10, H11, H12, H13, H14, H15, H16 and H17": "1 C at 1.08 to 1.10 Å", "B": "2 O at 1.37 Å (114° apart) and 1 C at 1.53 Å", "O1 and O2": "2 C at 1.35 to 1.44 Å (112 to 113° apart)", "O3 and O4": "1 B at 1.37 Å and 1 C at 1.46 Å (B–O–C 107°)", "S": "2 C at 1.71 and 1.73 Å (94° apart)"}, "lowest_mixture_of_other_formulas": [{"formula": "CH4", "space_group": "I-43m", "share_of_atoms": 0.429, "formation_energy_eV_per_atom": -0.258, "structure_is_from": "the Materials Project"}, {"formula": "C", "share_of_atoms": 0.257}, {"formula": "H3BO3", "space_group": "P3_2", "share_of_atoms": 0.2, "formation_energy_eV_per_atom": -1.633, "structure_is_from": "the Materials Project"}, {"formula": "H2O", "space_group": "R-3", "share_of_atoms": 0.086, "formation_energy_eV_per_atom": -1.067, "structure_is_from": "the Materials Project"}, {"formula": "S", "share_of_atoms": 0.029}], "energy_above_that_mixture_meV_per_atom": 194}, "structure": {"cell": {"a": 7.692, "b": 9.117, "c": 9.901, "alpha": 85.2, "beta": 67.54, "gamma": 80.24}, "sites": [["C", "2i", 0.0088, 0.4251, 0.3157], ["C", "2i", 0.0227, 0.2042, 0.2076], ["C", "2i", 0.0529, 0.6418, 0.773], ["C", "2i", 0.1445, 0.1548, 0.2797], ["C", "2i", 0.1693, 0.6529, 0.9554], ["C", "2i", 0.1785, 0.815, 0.9138], ["C", "2i", 0.2887, 0.1731, 0.7122], ["C", "2i", 0.38, 0.6184, 0.2669], ["C", "2i", 0.4034, 0.7893, 0.4885], ["C", "2i", 0.4254, 0.2242, 0.9344], ["C", "2i", 0.433, 0.7724, 0.2223], ["C", "2i", 0.4977, 0.842, 0.3313], ["H", "2i", 0.0269, 0.4601, 0.6518], ["H", "2i", 0.04, 0.6391, 0.0506], ["H", "2i", 0.1725, 0.8764, 1.0057], ["H", "2i", 0.22, 0.1211, 0.8184], ["H", "2i", 0.2289, 0.2909, 0.7169], ["H", "2i", 0.2492, 0.8026, 0.5206], ["H", "2i", 0.2616, 0.6195, 0.3721], ["H", "2i", 0.2561, 0.1215, 0.6309], ["H", "2i", 0.2933, 0.6022, 0.9794], ["H", "2i", 0.3086, 0.8286, 0.8192], ["H", "2i", 0.297, 0.3039, 0.9487], ["H", "2i", 0.3376, 0.5765, 0.1859], ["H", "2i", 0.3842, 0.1138, 0.9664], ["H", "2i", 0.4366, 0.8559, 0.5595], ["H", "2i", 0.4557, 0.6725, 0.5039], ["H", "2i", 0.5015, 0.5415, 0.2743], ["H", "2i", 0.4886, 0.2532, 1.0084], ["B", "2i", 0.2741, 0.007, 0.2774], ["O", "2i", 0.0161, 0.8819, 0.8792], ["O", "2i", 0.1733, 0.5701, 0.8363], ["O", "2i", 0.2621, 0.875, 0.2275], ["O", "2i", 0.4215, 0.9992, 0.325], ["S", "2i", 0.1609, 0.3011, 0.3725]], "relaxed_in": "r²SCAN+rVV10", "before_relaxation": {"source": "a measured one from the Crystallography Open Database", "space_group": "P-1", "cell": {"a": 7.817, "b": 9.241, "c": 10.061, "alpha": 85.45, "beta": 67.97, "gamma": 79.53}, "sites": [["C", "2i", 0.0056, 0.424, 0.3157], ["C", "2i", 0.0266, 0.2055, 0.2077], ["C", "2i", 0.0526, 0.6431, 0.7717], ["C", "2i", 0.1481, 0.1572, 0.2768], ["C", "2i", 0.1671, 0.6552, 0.9521], ["C", "2i", 0.1711, 0.8157, 0.9135], ["C", "2i", 0.296, 0.1753, 0.7088], ["C", "2i", 0.3753, 0.6246, 0.2659], ["C", "2i", 0.3991, 0.7926, 0.4863], ["C", "2i", 0.4291, 0.2246, 0.9299], ["C", "2i", 0.4307, 0.7755, 0.2228], ["C", "2i", 0.4935, 0.8429, 0.3316], ["H", "2i", 0.0341, 0.4757, 0.6573], ["H", "2i", 0.0508, 0.6449, 0.0348], ["H", "2i", 0.1731, 0.8681, 0.9949], ["H", "2i", 0.2403, 0.1271, 0.8016], ["H", "2i", 0.2431, 0.2802, 0.7153], ["H", "2i", 0.2636, 0.8055, 0.5105], ["H", "2i", 0.2683, 0.6314, 0.3572], ["H", "2i", 0.2689, 0.1302, 0.6354], ["H", "2i", 0.2745, 0.6143, 0.9808], ["H", "2i", 0.2864, 0.8261, 0.8298], ["H", "2i", 0.3176, 0.2974, 0.9382], ["H", "2i", 0.3408, 0.589, 0.1918], ["H", "2i", 0.3937, 0.1268, 0.9548], ["H", "2i", 0.4259, 0.8514, 0.5508], ["H", "2i", 0.4473, 0.6885, 0.4968], ["H", "2i", 0.4809, 0.5561, 0.2767], ["H", "2i", 0.4854, 0.2498, 0.9953], ["B", "2i", 0.2763, 0.0096, 0.2762], ["O", "2i", 0.0091, 0.8813, 0.8798], ["O", "2i", 0.1759, 0.5728, 0.8328], ["O", "2i", 0.2637, 0.8804, 0.2252], ["O", "2i", 0.4194, 0.9994, 0.3253], ["S", "2i", 0.1604, 0.3025, 0.3702]]}}, "measured": ["Measured at 120 K: a = 7.817 Å, b = 9.241 Å, c = 10.061 Å, α = 85.45°, β = 67.97° and γ = 79.53° (Crystal Structure Report Archive 285, 2007; COD 1519877). The relaxed volume is 4.6% smaller. In the measured cell, the relaxed fractional coordinates put every atom but H within 0.07 Å of its measured place, and every H within 0.20 Å. A measured place of H is often rough, above all where it was found with X-rays, which hardly see H and put it too near the atom that it is bonded to."], "notes_on_the_results": {"notes": ["DFT reaches this structure both by itself and after a learned potential has taken the relaxation's first steps. No distortion of lower symmetry was looked for, except any that an order of spins or orbitals brings, so the crystal may be unstable against one.", "The strongest bonds, judged by their lengths, form separate C₁₂H₁₇BO₄S groups, and the shortest contact between those is H–H at 2.18 Å. Between atoms other than H it is C–C at 3.26 Å.", "The formation energy is relative to graphite, H₂ molecules, α-rhombohedral B, O₂ molecules and orthorhombic S₈.", "No moments survive from a start with parallel spins.", "The band gap is indirect, from a point near k = (−0.34, 0.02, 0.24) to the zone-boundary point k = (0.5, 0, 0.5). At their nearest, the two edges' k-points lie 0.26 Å⁻¹ apart. The least direct gap lies at a point near k = (0.56, −0.02, 0.26). Here k is in the reciprocal axes of the conventional cell."]}, "run_times": {"relaxation_and_ground_state": ["The learned potential PET-MAD, first guess at the structure, which DFT may not use (70 atoms): 47 s on 4 vCPUs (AMD EPYC).", "r²SCAN+rVV10 single point, 2 runs (70 atoms, 18 k-points, spin-polarised): 27 to 28 s each on 16 vCPUs (Intel Xeon).", "r²SCAN+rVV10 relaxation, 4 runs (70 atoms): from 26 s (12 k-points, 9 steps) to 88 s (75 k-points, 2 steps) on 16 vCPUs (Intel Xeon), summing to 3.3 min.", "r²SCAN+rVV10 single point with band energies, 3 runs (70 atoms, 18 k-points): from 19 s (bands at 30 k-points) to 38 s (bands at 78 k-points) on 16 vCPUs (Intel Xeon), summing to 86 s.", "Together these used 94 vCPU-minutes."]}}